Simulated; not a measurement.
{"formula": "SrPdAu4", "space_group": "F-43m", "property": "plasma frequency and Fermi velocity", "method": {"name": "r²SCAN", "program": "The DFT code and BoltzTraP2 26.3.1", "known_error": "In our tests on 28 metals, its plasma frequencies missed the measured ones by 13% in the median and were mostly too high, most of all in the magnets Fe and FeSn, at 1.7 and 2.6 times the measured."}, "notes": ["BoltzTraP2 interpolated the bands from 413 irreducible k-points. The sums over the Fermi surface are at 300 K, without spin–orbit coupling. The plasma frequency is Drude's, unscreened. All electrons are taken to have one mean free path λ, which isn't calculated. Correlations that make electrons heavier are left out."], "structure": {"cell": {"a": 7.837}, "sites": [["Sr", "4a", 0, 0, 0], ["Pd", "4c", 0.25, 0.25, 0.25], ["Au", "16e", 0.6244, 0.6244, 0.6244]], "relaxed_in": "r²SCAN", "starting_structure": "a calculated one from the Alexandria database"}, "values": {"plasma_frequency_eV": 4.46, "rms_fermi_velocity_1e5_m_per_s": 8.43, "resistivity_times_mean_free_path_1e-16_ohm_m2": 21.0}, "ground_state": {"method": "r²SCAN", "program": "dft", "energy_above_hull_meV_per_atom": 98, "magnetic_order": "none"}, "notes_on_the_results": {"notes": ["On their own k-mesh, these sums have 0.21 states per eV and atom at the Fermi level.", "The remaining notes are on the crystal's structure and ground state.", "The crystal lies 98 meV per atom above another structure of this formula, one built by analogy with a form of EuPdCu₄, in space group P-6m2."]}, "run_times": {"this_property": ["r²SCAN single point with band energies, 3 runs (6 atoms, 7×7×7 k-mesh): from 13 s (bands at 35 k-points) to 22 s (bands at 165 k-points) on 4 vCPUs (Intel Xeon), summing to 53 s.", "r²SCAN single point with band energies, 4 runs (6 atoms, 7×7×7 k-mesh): from 14 s to 22 s (both of those: bands at 320 k-points) on 16 vCPUs, summing to 70 s.", "BoltzTraP2, band interpolation and Boltzmann transport, 4 runs (6 atoms, 3 bands): from 7 s (35 irreducible k-points) to 9 s (413 irreducible k-points) on 4 vCPUs (Intel Xeon), summing to 31 s.", "Together these used 24 vCPU-minutes."]}}